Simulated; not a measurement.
{"step": "Al(N(CH3)2)(dmap)* → Al(N(CH3)2)* + dmap*", "abbreviations": {"dmap": "1-dimethylamino-2-propoxide, C5H12NO"}, "face": "NiAl(110)", "about": "Part of a network of reactions for the thermal atomic layer deposition of NiAl on itself. The slab was cut from the crystal at rev-vdW-DF2's lattice (a = 2.881 Å), and is 6.2 Å thick, with its lowest 50% of atoms held and Al and Ni outermost. In rev-vdW-DF2 it had the lowest surface energy of 8 endings of 5 low-index faces that aren't polar, each in its smallest cell, at chemical potentials midway between those of the film's equilibria with its two neighbouring solids. In rev-vdW-DF2's tests of this slab with Cl, CO and an adatom, a finer k-mesh than the energies' moved an energy of adsorption by up to 0.02 eV (1.2%), a wider cell (where the site was the same) by 0.01 eV (1.1%), and more held layers by 0.04 eV (2.9%), where the percentages are of those energies' mean size.", "method": "Plane-wave PAW DFT in our DFT code. rev-vdW-DF2 made the structures and vibrations, from starts that learned potentials proposed, and r²SCAN+rVV10, optB88-vdW and RPBE are single points on those structures. optB88-vdW is close kin to rev-vdW-DF2, so their agreement shows little, and RPBE has no dispersion, so it binds large fragments too weakly. A star marks what is adsorbed. Each fragment is alone in its cell on a clean face, where a film that grows is crowded and rough. Energies are electronic, with no zero-point energy unless they say so. The slab is Al56Ni56, with its lowest 56 atoms held, in a cell of 1.64 nm² by 25 Å, with a dipole correction. Its k-mesh is 2×2 shifted for structures and 3×3 for energies, which are extrapolated from a Gaussian smearing of 0.2 eV. Each energy had a search for lower electronic states. rev-vdW-DF2's also tested for a magnet, and the other methods have spin only where it found one. Wavenumbers are with the slab held still, so by the reduced mass the stretch of a bond to one of its atoms is too low, by up to about half where that atom is much the lighter. Reactants and products are each at their lowest found, and apart, from runs that aren't among those timed here. Atoms count as bonded within 1.22 times the sum of their covalent radii plus 0.1 Å, and hollows of different stacking aren't told apart.", "search": "The learned potential PET-MAD began 32 scans, and refined the lowest, which it also tried at 24 other places. Another learned potential climbed from 32 copies of the lowest tops. DFT tried 2 of the lowest paths, and a lower one may exist. Moves between sites and conformers are taken to be faster than the step. One calculator jumped between all these structures, which is the likely cause of any warning on its trajectory's energy.", "known_errors": ["Against 15 barriers of small molecules on Ru, Rh, Ir and NiAl, derived from measurements (three are those of functionals that match molecular beams, one of them RPBE), the mean absolute error was 0.41 eV (46% of the mean size) in rev-vdW-DF2, 0.50 (55%) in r²SCAN+rVV10, 0.35 (39%) in optB88-vdW and 0.16 (18%) in RPBE. On average rev-vdW-DF2 put the 7 from the gas 0.56 eV (77%) too low, the 5 splittings on the surface 0.29 eV (31%) too low and the 3 recombinations 0.28 eV (22%) too high. In rev-vdW-DF2, 29 differences between them of over 0.2 eV (0.87 on average) were 58% off, and 86% had the right sign. So rev-vdW-DF2 missed our pass mark (0.2 eV and 25%, with differences under 50% off and 85% right in sign). RPBE met it. Trends between faces are barely tested. No measured case had a halogen, a precursor or a large ligand, or was on Mo or a silicide.", "In all 26 whole reactions that were checked against tabulated enthalpies (of metal halides, carbonyls and RuO₄), all four methods put the way from the gaseous precursor to the film too far uphill, by a mean 1.6 to 1.9 eV a molecule (47% to 57% of the mean size). Their spread doesn't show this error, and how it's shared among the steps is unknown.", "A random 162 steps were searched again on PET-MAD alone, about three times as hard and from another seed. In rev-vdW-DF2 its top was over 0.1 eV lower (about 14% of a typical barrier) in 24, and that much higher in 11. Only 10 of the lower ones were converged saddles that lead to the products, and those were at most 0.5 eV lower.", "As a test of the program alone, VASP made r²SCAN+rVV10 single points on the same structures for 1099 steps of smaller fragments without spin. Its barriers differed from our DFT code's by a mean 0.004 eV (0.6% of their mean size), and by at most 0.03."], "outcome": "The top is a saddle that was converged on DFT's forces, with a negative curvature along its mode. DFT relaxations from its two sides gave the structures before and after it. Those could stop at 0.05 eV/Å, so either may be a shelf and no true minimum. It's the highest point of a path of several stages, not all of which DFT followed.", "top_above_the_reactants_eV": {"rev-vdW-DF2": 1.77, "r²SCAN+rVV10": 1.84, "optB88-vdW": 1.78, "RPBE": 1.66, "range": "0.18 eV, 10% of their mean size (0.07 eV without RPBE)"}, "reaction_energy_eV": {"rev-vdW-DF2": 1.14, "r²SCAN+rVV10": 1.16, "optB88-vdW": 1.17, "RPBE": 0.95, "range": "0.22 eV, 20% of their mean size (0.03 eV without RPBE)", "signs": "agree"}, "rates": {"about": "By transition-state theory, at kT/h over the highest in free energy of the top and the two sides, with no tunnelling, diffusion or count of equivalent paths. Where two fragments meet, a constant is per site, and is to be multiplied by both coverages. The adsorbate's atoms vibrate harmonically on a rigid slab, with imaginary modes and those under 50 cm⁻¹ raised to that, which understates the entropy of what is loosely bound.", "°C": [200, 300, 400], "forward": {"rev-vdW-DF2_zero_point_change_to_the_top_eV": -0.09, "rev-vdW-DF2_prefactor_over_the_top_at_300_°C_per_s": "1.0e+14", "log10_rate_constant_per_s": {"rev-vdW-DF2": [-3.9, -0.7, 1.5], "r²SCAN+rVV10": [-4.8, -1.4, 1.0], "optB88-vdW": [-4.1, -0.9, 1.4], "RPBE": [-2.8, 0.2, 2.3], "range": [2.0, 1.6, 1.3], "range_without_RPBE": [0.9, 0.7, 0.5]}}, "backward": {"rev-vdW-DF2_zero_point_change_to_the_top_eV": -0.03, "rev-vdW-DF2_prefactor_over_the_top_at_300_°C_per_s": "1.8e+12", "log10_rate_constant_per_s": {"rev-vdW-DF2": [5.9, 7.0, 7.8], "r²SCAN+rVV10": [5.3, 6.6, 7.4], "optB88-vdW": [6.1, 7.2, 7.9], "RPBE": [5.0, 6.3, 7.2], "range": [1.1, 0.9, 0.7], "range_without_RPBE": [0.8, 0.6, 0.5]}}}, "in_rev-vdW-DF2": {"apart": {"Al(N(CH3)2)(dmap)*": "Al to 2 Al and 1 Ni; O to 1 Al; N to 1 Al", "Al(N(CH3)2)*": "Al to 2 Al and 2 Ni", "dmap*": "O to 2 Al and 1 Ni; N to 1 Al"}, "along_the_path": {"before": {"eV_against_the_top_on_the_structures_mesh": -0.71, "parting_Al1–N12_Å": 2.1, "bonded": "Al to 2 Al and 2 Ni; O to 2 Al; N to 1 Al"}, "top": {"eV_against_the_top_on_the_structures_mesh": 0.0, "parting_Al1–N12_Å": 3.27, "bonded": "Al to 2 Al and 2 Ni; O to 2 Al and 1 Ni"}, "after": {"eV_against_the_top_on_the_structures_mesh": -0.06, "parting_Al1–N12_Å": 3.73, "bonded": "Al to 2 Al and 2 Ni; O to 2 Al"}}, "at_the_top": {"bonds_to_the_slab_Å": {"Al1–Ni(s)": [2.33, 2.38], "Al1–Al(s)": [2.66, 2.86], "O8–Al(s)": [1.95, 2.05], "O8–Ni(s)": [2.2]}, "own_bonds_Å": {"C2–C6": 1.52, "C6–O8": 1.47, "C6–C9": 1.52, "C9–N12": 1.46, "N12–C13": 1.46, "N12–C17": 1.46, "Al1–N25": 1.8, "C21–N25": 1.45, "N25–C26": 1.45}, "bader_charge_e": -0.11, "bader_charges_e": {"Al1": 1.55, "C2": 0.0, "C6": 0.43, "O8": -1.37, "C9": 0.34, "N12": -0.98, "C13": 0.31, "C17": 0.31, "C21": 0.34, "N25": -1.41, "C26": 0.35}, "work_function_eV": {"clean": 4.87, "with_it": 3.88}, "d_band_centre_of_the_bonded_atoms_when_clean_eV": -1.54, "largest_move_of_a_slab_atom_Å": 0.2, "wavenumbers_cm-1": "35i 45 51 64 72 85 94 121 127 144 154 168 184 188 227 240 241 248 255 265 286 299 341 377 400 411 461 493 536 636 781 829 900 910 965 1023 1028 1033 1051 1072 1072 1081 1119 1121 1141 1154 1179 1250 1253 1260 1296 1311 1352 1361 1387 1394 1409 1415 1418 1423 1426 1427 1429 1436 1440 1444 1448 1454 1465 2801 2832 2848 2856 2861 2893 2901 2919 2928 2949 2972 2973 2979 2981 2987 3005 3015 3046", "structure_Å": "Al1 0.00 0.00 1.71; C2 -0.69 -4.56 3.16; H3 -1.55 -3.86 3.19; H4 -0.54 -4.98 4.16; H5 -0.95 -5.38 2.48; C6 0.57 -3.85 2.70; H7 1.39 -4.58 2.63; O8 0.38 -3.31 1.34; C9 0.95 -2.74 3.67; H10 0.09 -2.05 3.79; H11 1.11 -3.22 4.66; N12 2.11 -1.95 3.27; C13 2.32 -0.83 4.19; H14 3.10 -0.17 3.79; H15 2.65 -1.19 5.19; H16 1.40 -0.26 4.31; C17 3.32 -2.76 3.22; H18 3.54 -3.24 4.20; H19 4.18 -2.12 2.94; H20 3.25 -3.54 2.45; C21 -1.85 0.12 3.89; H22 -2.25 -0.73 3.32; H23 -1.66 -0.21 4.93; H24 -2.63 0.90 3.93; N25 -0.64 0.64 3.26; C26 -0.11 1.82 3.93; H27 -0.86 2.63 3.93; H28 0.16 1.61 4.98; H29 0.79 2.19 3.41; Al(s) -1.13 1.54 -0.15; Al(s) 1.36 -1.97 0.15; Ni(s) 1.30 0.57 -0.13; Ni(s) -1.04 -0.98 -0.19; Al(s) -1.07 -3.54 0.06; Ni(s) 1.38 -4.50 -0.22"}}, "notes": ["Whatever has over nine atoms other than H is in a wider cell than the rest. Each energy is taken against its own cell's clean slab."], "run_times": ["a search for a fragment's poses with the learned potential PET-MAD (141 atoms): 1,041 s on 16 vCPUs (AMD EPYC).", "a search for a step's saddles with the learned potential PET-MAD (141 atoms): 2,597 s on 16 vCPUs (AMD EPYC).", "rev-vdW-DF2 search for a saddle and its ends in our DFT code, with the learned potential PET-MAD choosing the steps (141 atoms): 3,868 s on 16 vCPUs (Intel Xeon).", "rev-vdW-DF2 relaxation of a slab in our DFT code (112 atoms): 39 s on 16 vCPUs (AMD EPYC).", "rev-vdW-DF2 single point on a slab in our DFT code, with a search for lower electronic states, 3 runs (112 to 141 atoms): 30 to 340 s each on 16 vCPUs (AMD EPYC).", "r²SCAN+rVV10 single point on a slab in our DFT code, with a search for lower electronic states, 2 runs (112 to 141 atoms): 181 to 388 s each on 16 vCPUs (AMD EPYC, Intel Xeon).", "optB88-vdW single point on a slab in our DFT code, with a search for lower electronic states, 2 runs (112 to 141 atoms): 49 to 184 s each on 16 vCPUs (AMD EPYC, Intel Xeon).", "RPBE single point on a slab in our DFT code, with a search for lower electronic states, 2 runs (112 to 141 atoms): 39 to 57 s each on 16 vCPUs (AMD EPYC).", "searches for saddles and their ends with a learned potential, and not DFT (141 atoms): 25 s on one shared H100.", "rev-vdW-DF2 force constants of an adsorbate by finite differences in our DFT code, 5 runs (141 atoms): 1,104 to 2,524 s each on 16 vCPUs (AMD EPYC, Intel Xeon)."]}